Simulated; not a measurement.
{"formula": "Ta8NbMo2", "space_group": "C2/m", "property": "electric field gradients and quadrupole couplings", "method": {"name": "r²SCAN", "program": "dft", "known_error": "In our tests on 74 crystals, 83 quadrupole couplings of various elements lay typically 10% from the measured ones, and within 25% four times in five, though small ones can be far off."}, "notes": ["The gradients are for atoms at rest. Vzz is the tensor's principal value of largest size. A coupling is the size of eQVzz/h, for the isotope's tabulated quadrupole moment Q (Stone, IAEA, INDC(NDS)-0833, 2021). A site's number counts its element's sites in the structure's order.", "Spin–orbit coupling is left out, which can move the gradients at and beside Ta. In our tests it moved some heavy elements' by next to nothing, and Bi's in Bi₂Se₃ by over half."], "caution": "Some of these results are doubtful; see the notes after them.", "values": {"sites": {"Ta1": {"Vzz_1e21_V_per_m2": 3.43, "asymmetry": 0.92, "isotope": "181Ta", "quadrupole_coupling_size_MHz": 263, "highest_NQR_line_MHz": 51.2}, "Ta2": {"Vzz_1e21_V_per_m2": 2.3, "asymmetry": 0.47, "isotope": "181Ta", "quadrupole_coupling_size_MHz": 176, "highest_NQR_line_MHz": 36.9}, "Ta3": {"Vzz_1e21_V_per_m2": 4.03, "asymmetry": 0.11, "isotope": "181Ta", "quadrupole_coupling_size_MHz": 309, "highest_NQR_line_MHz": 66.1}, "Ta4": {"Vzz_1e21_V_per_m2": -1.58, "asymmetry": 0.13, "isotope": "181Ta", "quadrupole_coupling_size_MHz": 121, "highest_NQR_line_MHz": 25.8}, "Nb": {"Vzz_1e21_V_per_m2": 1.11, "asymmetry": 0.14, "Vzz_axis": "along a (towards a neighbouring Ta)", "isotope": "93Nb", "quadrupole_coupling_size_MHz": 8.62, "highest_NQR_line_MHz": 1.43}, "Mo": {"Vzz_1e21_V_per_m2": -0.97, "asymmetry": 0.49, "isotope": "95Mo", "quadrupole_coupling_size_MHz": 0.517, "highest_NQR_line_MHz": 0.149}}}, "structure": {"cell": {"a": 13.45, "b": 4.651, "c": 7.077, "beta": 119.37}, "sites": [["Ta", "4i", 0.0953, 0, 0.4571], ["Ta", "4i", 0.1819, 0, 0.9224], ["Ta", "4i", 0.3599, 0, 0.8067], ["Ta", "4i", 0.4495, 0, 0.2727], ["Nb", "2a", 0, 0, 0], ["Mo", "4i", 0.2746, 0, 0.3638]], "relaxed_in": "r²SCAN", "starting_structure": "a calculated one from the Alexandria database"}, "ground_state": {"method": "r²SCAN", "program": "dft", "energy_above_hull_meV_per_atom": 11, "magnetic_order": "none"}, "notes_on_the_results": {"notes": ["At Nb, a coarser mesh of k-points changes the gradient by 16%.", "By Löwdin's projections, Nb's d orbitals hold 4.47 electrons, and dxy + dx²−y² − (dxz + dyz)/2 − dz² is −0.12, with z along the axis of Vzz. These counts move charge from anions to cations, so they compare only between sites with like neighbours, and to about 0.03 electron. A positive imbalance makes Vzz more positive, but uneven p orbitals, which aren't counted, often outweigh it.", "At Ta1, Ta2, Ta3, Ta4 and Mo, a coarser mesh of k-points may change the gradient by up to a quarter, or by 0.04 × 10²¹ V/m² where it is small.", "Where the asymmetry is near 1, Vzz's sign and axis say little."]}, "run_times": {"this_property": ["r²SCAN single point with electric field gradients, 2 runs (11 atoms): 14 s (525 k-points) and 46 s (1,080 k-points) on 16 vCPUs.", "r²SCAN single point (11 atoms, 525 k-points): 19 s on 16 vCPUs (AMD EPYC).", "Together these used 21 vCPU-minutes."]}}